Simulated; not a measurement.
{"film": "amorphous InGaZnO₄", "defect": "one added H", "method": "Plane-wave PAW DFT in VASP 6.6.1, with the potentials In_d, Ga_d_GW, Zn, O and H, at 450 eV, in a periodic amorphous cell of about 72 metal atoms, made self-consistent at the one k-point (¼, ¼, ¼). Each run begins with a rough one in PBEsol, which in a charged cell gives a BRMIX warning, as it starts from neutral atoms. Every run is a single point at a structure that r²SCAN relaxed in our DFT code, in a cell that a learned potential had quenched. A defect's structure is a minimum from a search about one site. It needn't be the lowest there, nor its charge the stable one. The cell has one defect for about 100 O, and a uniform background cancels any charge. Its O are matched to the perfect film's by the least movement, which also names any vacant site, and a distance from the defect is from the nearest of that site and its H. r²SCAN and LAK are meta-GGAs, and HSE06 is a screened hybrid. A quadrupole coupling, as NMR sees it, is C_Q = eQV_zz/h, where V_zz is the largest principal value in size of the electric field gradient at the nucleus, with the atoms at rest and no spin. η is that tensor's asymmetry, from 0 to 1, and near 1 the sign of C_Q means little. Q is 2.85783 for ²H, −25.58 for ¹⁷O, 772 for ¹¹⁵In, 107 for ⁷¹Ga and 122 for ⁶⁷Zn, in mb (Pyykkö, Mol. Phys. 116, 1328, 2018), the last good to 8%. The cores are frozen, so their polarisation is left out. The atoms described are any H, any hydroxyl's O, the nearest metal to any H on metal and, where electrons are trapped, the nearby metal or pair of metals whose spheres gain most s electrons in r²SCAN. Beside an H, those must also match the metals that hold the electrons in our DFT code. If that leaves no O or no metal, the most changed one is added, which is that within 4 Å whose 1s level the defect moves most, up or down. In, Ga and Zn count as bonded to O within 2.65, 2.35 and 2.5 Å, and to H within 2.45, 2.2 and 2.25, and H to O within 1.3.", "film's_making": "The film is modelled by 8 cubic, periodic and stoichiometric cells of 168 atoms, with no surface and no hydrogen of their own. A learned potential cooled each from a melt, at 10 K/ps from 1,900 to 700 K, at no pressure. r²SCAN relaxed the cells to zero pressure, though a cube keeps a shear stress of about 1 GPa, and aged them: it put a vacancy (neutral, and +2) or a proton at each O, or a hydride beside each metal atom, relaxed, undid that and relaxed again, and kept any form that was over 0.04 eV lower with no O–O or metal–metal bond. A wider search can still find lower ones. A sputtered or ALD film isn't made so, and its structure may differ.", "known_errors": "Against PySCF's r²SCAN with all electrons in 11 small molecules, the gradients at In, Ga and Zn were on average 10 to 12% too small with the usual potentials, and 2 to 4% with semicore ones, which free the next s and p shells. With either they were about 4% too small at O, and 3% too large at H. In four cells of amorphous InGaZnO₄, semicore potentials raised In's by 10%, Ga's by 9% and Zn's by 4%. No value here is corrected for that. In five defects' cells with the usual potentials, a cutoff of 600 eV or four k-points moved an element's in r²SCAN by under 1% on average. No larger cell was tried, and no second code has repeated a film.", "lab_check": "Against seven measured couplings of Zn, Ga and O in crystalline oxides and hydroxides, r²SCAN's median miss was 20%, which misses our bar of 15%, LAK's 20% and HSE06's 18%. r²SCAN's were 20 to 26% too small at three Ga, 43% at the one Zn, and up to 17% too large at three O. With semicore potentials, which we tried afterwards, its median miss was 18%. We found none at In or H, or in a film.", "series": "Quadrupole couplings: added H atoms in amorphous InGaZnO₄", "cell": {"name": "cell 2, site 132", "atoms_with_no_defect": "In24 Ga24 Zn24 O96", "side_Å": 12.93, "film's_density_g/cm³": 5.84}, "charge": "−1", "hydrogen_is": "a hydroxyl", "atoms_within_4_Å_of_the_defect_or_described_below,_by_their_numbers_in_this_cell,_xyz_in_Å": "H 168: 0.00 0.00 0.00; O 156: 0.66 0.42 -0.58; O 132: -2.12 0.39 0.57; Zn 65: -0.50 1.87 -1.33; O 117: 0.89 -0.02 2.28; Zn 59: 2.08 -0.83 -1.17; Zn 58: -1.72 -1.50 1.18; In 1: 2.09 1.25 1.05; O 79: 0.03 -2.58 0.88; O 114: -1.83 0.80 -2.23; O 141: -0.88 2.91 0.30; O 92: 1.10 -2.23 -2.02; O 167: 3.01 -0.98 0.52; Ga 25: -3.05 -0.08 -1.13; Ga 47: -2.16 2.08 1.33; In 3: 1.82 -1.88 2.15; Ga 39: 0.32 -3.29 -0.80; O 101: -2.84 -1.85 -0.39; Zn 60: -0.33 0.81 3.53; O 123: 0.82 2.54 -2.75; O 95: 3.02 0.30 -2.48", "about_this_form": ["In r²SCAN this form's highest filled level lies over the conduction edge or within 0.3 eV of it, so in a larger cell the band may take its electrons.", "Its H is bonded as at charge +1, and metals nearby trap the two further electrons. Except in Ga-rich films with no In, such forms nearly always lie over their site's form at +1 in HSE06, even with the Fermi level at the conduction edge."], "nuclei": [{"nucleus": "²H of atom 168", "is": "a hydroxyl's H", "neighbours_(and_how_many_O_each_metal_has)": "nearest O at 0.972 and 2.23 Å; its O has Zn at 1.99 Å (4 O), Zn at 2.00 Å (4 O), In at 2.32 Å (4 O)", "C_Q_MHz": {"r²SCAN": 0.284, "LAK": 0.285, "HSE06": 0.287}, "η": {"r²SCAN": 0.03, "LAK": 0.03, "HSE06": 0.03}}, {"nucleus": "¹⁷O of atom 156", "is": "a hydroxyl's O", "neighbours_(and_how_many_O_each_metal_has)": "Zn at 1.99 Å (4 O), Zn at 2.00 Å (4 O), In at 2.32 Å (4 O); H at 0.972 Å", "from_the_defect_Å": 0.97, "in_the_perfect_film": "Zn at 1.98 Å (4 O), Zn at 2.01 Å (4 O), In at 2.09 Å (5 O), Ga at 2.28 Å (5 O)", "moved_from_there_Å": 1.3, "in_the_perfect_film_in_r²SCAN": {"C_Q_MHz": -2.79, "η": 0.32}, "C_Q_MHz": {"r²SCAN": -6.28, "LAK": -6.61, "HSE06": -6.32}, "η": {"r²SCAN": 0.54, "LAK": 0.47, "HSE06": 0.57}}, {"nucleus": "¹¹⁵In of atom 1", "is": "a metal with a share of the trapped electrons", "neighbours": "O at 2.14, 2.32, 2.46 and 2.47 Å; nearest metal Zn at 3.04 Å", "from_the_defect_Å": 2.65, "in_the_perfect_film": "O at 2.09, 2.10, 2.23, 2.24 and 2.25 Å; nearest metal Zn at 3.02 Å", "moved_from_there_Å": 1.18, "s_electrons_gained_in_r²SCAN": 0.27, "in_the_perfect_film_in_r²SCAN": {"C_Q_MHz": 304, "η": 0.31}, "C_Q_MHz": {"r²SCAN": -413, "LAK": -423, "HSE06": -436}, "η": {"r²SCAN": 0.58, "LAK": 0.53, "HSE06": 0.55}}], "other_atoms_within_4_Å": {"columns": "the atom (and its neighbours), its distance from the defect in Å, C_Q in MHz in the perfect film in r²SCAN, the same here in r²SCAN, LAK and HSE06, and η here in r²SCAN", "rows": ["O 132 (Ga2Zn) 2.23 4.26 4.52 4.29 4.64 0.47", "Zn 65 (4 O) 2.35 -31.8 -15.3 -15.5 -15.8 0.76", "O 117 (In2Zn) 2.44 4.65 4.63 4.28 4.84 0.15", "Zn 59 (4 O) 2.53 19.7 -14.9 -15.1 -15.5 0.78", "Zn 58 (4 O) 2.57 16.2 -18.0 -18.3 -18.7 0.87", "O 79 (InGaZn2) 2.72 2.06 2.02 1.86 2.14 0.55", "O 114 (GaZn2) 3.00 4.85 5.05 4.64 5.27 0.36", "O 141 (InGaZn, was In2GaZn) 3.05 -2.20 5.15 4.82 5.38 0.56", "O 92 (GaZn2) 3.21 5.00 4.63 4.26 4.82 0.73", "O 167 (In3Zn, was In2Zn) 3.21 5.32 2.68 2.48 2.88 0.39", "Ga 25 (5 O) 3.25 10.5 11.3 11.3 11.7 0.72", "Ga 47 (4 O) 3.28 8.6 -17.2 -17.2 -18.0 0.84", "In 3 (6 O) 3.39 124 -106 -104 -112 0.35", "Ga 39 (4 O) 3.40 20.9 15.8 15.8 16.5 0.58", "O 101 (InGaZn) 3.41 4.61 4.61 4.27 4.81 0.51", "Zn 60 (4 O) 3.64 21.4 16.8 17.1 17.2 0.09", "O 123 (Ga2Zn) 3.84 4.74 5.64 5.26 5.83 0.46", "O 95 (Ga2Zn) 3.92 4.69 5.42 5.06 5.62 0.48"]}, "run_times": ["r²SCAN ground state, with core levels and field gradients, in VASP, 2 runs (168 to 169 atoms): 759 to 1,333 s each on 16 vCPUs (AMD EPYC).", "LAK ground state, with core levels and field gradients, in VASP (169 atoms): 644 s on 16 vCPUs (AMD EPYC).", "HSE06 ground state, with core levels and field gradients, in VASP (169 atoms): 3,214 s on 16 vCPUs (AMD EPYC)."]}